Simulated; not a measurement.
{"formula": "Rb2V3O8", "space_group": "P4bm", "property": "surface energy and band edges", "of": {"face": "(3 0 1)", "terminations": ["O (out of Rb2VO), with O (out of Rb2VO) at 1.31 Å, V at 1.65 Å, half a plane of O at 1.75 Å, 2 O (out of VO2) at 2.42 Å, Rb2VO at 2.71 Å, V at 2.96 Å, 2 O at 3.07 Å, O at 3.43 Å and VO2 at 3.74 Å beneath it as cut", "O, with O at 0.35 Å, V (out of VO2) at 1.08 Å, O at 1.31 Å, O at 1.40 Å, O at 1.66 Å, half a plane of O at 1.75 Å, Rb2V (out of Rb2VO) at 2.09 Å, VO2 at 2.41 Å, O at 2.62 Å, O at 2.71 Å, O at 2.97 Å, 2 O at 3.07 Å, V at 3.18 Å, Rb2V (out of Rb2VO) at 3.41 Å and VO2 at 3.72 Å beneath it as cut"]}, "method": {"name": "r²SCAN+U (U = 1 eV on V) on a slab", "program": "dft"}, "notes": ["The cut isn't flat, but goes round some atoms.", "The cut breaks 16.5 Rb–O (2.85 to 3.58 Å) and 3.5 V–O (1.96 Å) bonds per nm², for the two new faces together.", "The slab's two sides differ, so its energy and stress are their means, and any pair of numbers is in the order of the terminations.", "With a U, the d or f electrons at a face may have several states, and no other was sought.", "The slab is bare and stoichiometric. A learned potential (PET-OMat) chose its cut.", "The remaining notes are on the crystal's structure and ground state.", "r²SCAN+U can choose the wrong magnetic order, or give one to a crystal that really has none.", "A U can give moments to a compound with one d electron that really has none, as it does the metal SrVO₃, and VO₂, whose ions really pair."], "caution": "Some of these results are doubtful; see the notes after them.", "values": {"mean_surface_energy_J_per_m2": null, "ionisation_energy_eV": null, "electron_affinity_eV": null}, "structure": {"cell": {"a": 8.898, "c": 5.614}, "sites": [["Rb", "4c", 0.1698, 0.6698, 0], ["V", "2a", 0, 0, 0.4695], ["V", "4c", 0.3664, 0.8664, 0.4749], ["O", "2a", 0, 0, 0.7546], ["O", "2b", 0.5, 0, 0.3594], ["O", "4c", 0.3703, 0.8703, 0.7655], ["O", "8d", 0.085, 0.1929, 0.3672]], "relaxed_in": "r²SCAN+U (U = 1 eV on V)", "starting_structure": "a calculated one from the Materials Project", "slab": {"atoms": 156, "thickness_A": 15.7, "surface_cell": {"a": 8.9, "b": 19.05, "gamma": 90.0}}}, "ground_state": {"method": "r²SCAN+U", "program": "dft", "energy_above_hull_meV_per_atom": 0, "magnetic_order": "ferromagnetic", "kind_of_order_is_decided_in_this_method": false}, "notes_on_the_results": {"notes": ["Those differ slightly, which adds to the error of any difference between the runs, and can by itself fail a check.", "As cut, the slab has an electric field inside, from a polar cut or from charge that passes between its sides, and it wasn't relaxed. Another termination of this face needn't have one. Such a field tilts a slab's levels, and makes its energy depend on its thickness. So its figures are unreliable, and none is given as a value.", "The remaining notes are on the crystal's structure and ground state.", "The magnetic order is undecided, since the lowest states are too close to rank with confidence."], "on_the_method": {"known_error": "None applies, since it gives no value."}}, "run_times": {"this_property": ["The learned potential PET-OMat, first guess at the structure, which DFT may not use (26 atoms): 14 s on 4 vCPUs (AMD EPYC).", "The learned potential PET-OMat, screening and relaxations of candidate slabs, 7 runs: from 9 s (at most 96 atoms) to 7.2 min (at most 200 atoms, 5 faces) on 16 vCPUs, summing to 23 min.", "r²SCAN+U single point (78 atoms, 9 k-points, spin-polarised, cell with vacuum): 21 min on 16 vCPUs (AMD EPYC).", "r²SCAN+U single point (78 atoms, 49 k-points, spin-polarised, cell with vacuum): 59 min on 32 vCPUs (Intel Xeon).", "r²SCAN+U single point, 6 runs (26 atoms, spin-polarised): from 37 s (36 k-points) to 4.4 min (588 k-points) on 4 vCPUs, summing to 9.4 min.", "r²SCAN+U single point, 8 runs (spin-polarised): from 31 s (52 atoms, 6 k-points, cell with vacuum) to 15 min (156 atoms, 6 k-points, cell with vacuum) on 16 vCPUs (AMD EPYC), summing to 42 min.", "r²SCAN+U single point, 3 runs (spin-polarised, cell with vacuum): from 5.2 min (130 atoms, 6 k-points) to 23 min (156 atoms, 21 k-points) on 32 vCPUs (AMD EPYC), summing to 41 min.", "r²SCAN+U relaxation in a fixed cell, 3 runs (spin-polarised): from 92 s (52 atoms, 6 k-points, cell with vacuum, 7 steps) to 2.9 min (78 atoms, 6 k-points, cell with vacuum, 8 steps) on 16 vCPUs, summing to 6.4 min.", "r²SCAN+U single point with band energies (78 atoms, 12 k-points, bands at 29 k-points, spin-polarised, cell with vacuum): 4.5 min on 16 vCPUs (AMD EPYC).", "r²SCAN+U single point with band energies (26 atoms, 16 k-points, bands at 1 k-point, spin-polarised): 26 s on 4 vCPUs (AMD EPYC).", "HSE06 single point with band energies (26 atoms, 16 k-points, bands at 1 k-point, spin-polarised): 70 s on 16 vCPUs (AMD EPYC).", "HSE06 single point (52 atoms, 6 k-points, spin-polarised, cell with vacuum): 61 min on 16 vCPUs (AMD EPYC).", "r²SCAN+U single point, out of memory, 2 runs (130 atoms, 42 k-points, spin-polarised, cell with vacuum): 93 to 95 s each on 32 vCPUs (Intel Xeon).", "Together these used 98 vCPU-hours.", "These runs were for 6 cuts of its faces together."]}}